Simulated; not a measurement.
{"formula": "HfZrPd4In2", "space_group": "P-6m2", "property": "optical response and colour of a metal", "method": {"name": "r²SCAN", "program": "dft", "known_error": "In our tests on 21 metals, its reflectance near 633 nm missed the measured one by 4 percentage points in the median, but by 19 to 28 in copper, TiN and AuAl₂, and in an earlier test by 38 in VN."}, "notes": ["The spectrum is that of independent particles, without local fields or spin–orbit coupling. The free electrons' damping isn't calculated, but taken as 0.1 eV. The transitions between bands are smeared by 0.1 eV, and their lifetimes, which would smooth peaks and dips, are left out.", "A reflectance is a flat surface's at normal incidence, and the colour is that of its mirror reflection in daylight. They and ε are means over polarisations. The film is free-standing and has that mean ε, and the sunlight is AM1.5G. The sphere is far smaller than the wavelength, and a value for a range is a mean over photon energy. The dip is the lowest clear local minimum from 390 to 750 nm, and its place is only rough.", "The lowest plasmon is taken as the first energy at which ε₁ rises through zero with an ε₂ under 2, or under 5 if that zero is sharp. The strongest peak of energy loss can lie far higher. Over 8 eV ε₁ often grazes zero, so the plasmon can be many eV wide, and another zero could have counted. Its energy hasn't been tested against measurement."], "values": {"unscreened_plasma_energy_of_free_electrons_eV": 4.61, "least_unscreened_plasma_energy_over_polarisations_eV": 3.92, "polarisation_of_plasmon_and_onset": "across c", "lowest_plasmon_eV": 12.42, "interband_onset_eV": null, "reflectance_percent": {"450 nm": 48, "550 nm": 46, "633 nm": 36, "650 nm": 33}, "permittivity_at_633_nm": {"ε1": 11, "ε2": 8.9}, "dip_in_reflectance": {"wavelength_nm": 710, "reflectance_percent": 26}, "interband_ε2": {"0.5 eV": 34, "0.75 eV": 36, "1 eV": 20, "1.25 eV": 14, "1.5 eV": 8.1, "2 eV": 9.9, "3 eV": 16, "5 eV": 9.1}, "colour_CIELAB": {"L*": 73, "a*": -7, "b*": -4, "C*": 8}, "sunlight_absorbed_by_an_opaque_piece_percent": 48, "daylight_through_a_10_nm_film_percent": 28, "width_of_hyperbolic_range_eV": 0.0, "absorption_of_a_small_sphere_in_water_um2_per_um3": {"400 to 700 nm": 11, "700 to 1350 nm": 11}, "mean_interband_ε2_from_800_to_2500_nm": 22}, "structure": {"cell": {"a": 4.483, "c": 8.48}, "sites": [["Hf", "1a", 0, 0, 0], ["Zr", "1d", "1/3", "2/3", 0.5], ["Pd", "2g", 0, 0, 0.3377], ["Pd", "2h", "1/3", "2/3", 0.16], ["In", "2i", "2/3", "1/3", 0.25]], "relaxed_in": "r²SCAN", "starting_structure": "a calculated one from the Open Quantum Materials Database"}, "ground_state": {"method": "r²SCAN", "program": "dft", "energy_above_hull_meV_per_atom": 65, "magnetic_order": "none"}, "notes_on_the_results": {"notes": ["The free electrons' plasma energy is 4.61 eV (4.9 across c and 3.9 along c). The plasmon is given for light polarised across c, where the crystal conducts best. That polarisation's ε₁ first rises through zero at 1.63 eV, but with an ε₂ of 5.6 that is too damped to count as a plasmon. The lowest zero that is sharp, or has little loss, is the plasmon at 12.42 eV.", "Up to 8 eV, the mean ε₂ of the transitions between bands has a local peak of 19 at 2.5 eV. For light polarised across c, the ε₂ of the transitions between bands is already over 1 at 0.3 eV, the lowest energy that is looked at, so no onset is given. A clear window, in which it stays under 1 just above the plasmon, is looked for only where the plasmon lies under 5 eV.", "At 633 nm, depending on the polarisation, it reflects 38% across c and 32% along c, a contrast of 6 points.", "Between 0.5 and 5 eV, a small sphere of it in water absorbs with its most prominent peak at 1.57 eV, where its cross-section for each volume is 23 μm² per μm³ and ε is −2.4 + 6.0i for the polarisation that absorbs most. By 5 eV that cross-section has risen further, to 60. The sphere's plasmon needs ε₁ near −3.5 and a small ε₂.", "From 3.23 eV to 4.03 eV, ε₁ is negative for one polarisation and positive for another, and that is the widest of several such stretches. But to count as hyperbolic it has to be larger in size than ε₂ in both, and no such range is 0.05 eV wide. Within that stretch it comes nearest at 3.80 eV, where ε is −1.5 + 11i across c and 4.1 + 15i along c."]}, "run_times": {"this_property": ["r²SCAN single point with independent-particle optics (8 atoms, 500 k-points, 143 bands, k·p interpolation between the k-points): 2.6 min on 4 vCPUs (Intel Xeon)."]}}